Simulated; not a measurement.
{"layers_of": "tmeda", "formula": "C6H16N2", "series": "Only the coverage changes.", "abbreviations": {"tmeda": "tetramethylethylenediamine, C6H16N2"}, "face": "Co(0001)", "about": "Part of a network of reactions for the thermal atomic layer deposition of Co on itself. The slab was cut from the crystal at rev-vdW-DF2's lattice (a = 2.478, c = 4.003 Å), and is 6.0 Å thick, with its lowest 50% of atoms held. It's a magnet in rev-vdW-DF2, with up to 1.7 μB on an atom, and the learned potentials that proposed its structures take no spin. In rev-vdW-DF2's tests of this slab with Cl, CO and an adatom, a finer k-mesh than the energies' moved an energy of adsorption by up to 0.02 eV (1.2%), a wider cell (where the site was the same) by 0.01 eV (0.7%), and more held layers by 0.02 eV (0.9%), where the percentages are of those energies' mean size. r²SCAN+rVV10 makes the clean slab a stronger magnet than rev-vdW-DF2 does (1.80 μB an atom against 1.67), and can stand apart on it: counted from CH₄ and H₂, it puts a C atom 0.67 eV higher, against at most 0.13 on the pure metals without spin.", "method": "Plane-wave PAW DFT in our DFT code. rev-vdW-DF2 made the structures and vibrations, from starts that learned potentials proposed, and r²SCAN+rVV10, optB88-vdW and RPBE are single points on those structures. optB88-vdW is close kin to rev-vdW-DF2, so their agreement shows little. RPBE has no dispersion, so it binds large fragments too weakly, to the slab and to each other. A star marks what is adsorbed. Energies are electronic, with no zero-point energy unless they say so. PET-MAD ran with D3 dispersion. The slab is Co100, with its lowest 50 atoms held, in a cell of 1.33 nm² by 27.5 Å, with a dipole correction. Its k-mesh is 2×2 shifted for structures and 2×2 shifted for energies, which are extrapolated from a Gaussian smearing of 0.2 eV. Each energy had a search for lower electronic states. rev-vdW-DF2's also tested for a magnet, and the other methods have spin only where it found one. Each layer is the lowest that was found with every copy whole and touching the slab, and with no atom of the slab over about 1.8 Å from its site. It has to repeat with the cell, so an order that doesn't fit is missed. Copies may not come within bonding distance, of about 1.25 single bonds, except by metal, Si or B atoms, or as bare P. Nothing here tests a layer against breaking up, or against a compound of the film. The cell holds only a few copies, and some counts can't pack evenly in it. So where the binding jumps, and by how much, depends on the cell as well as on the ligand. ", "known_errors": ["Against 9 binding energies of H, O and small molecules on Ru, Rh and Ir, derived from measurements, the mean absolute error was 0.33 eV (29% of the mean size) in rev-vdW-DF2, 0.49 (43%) in r²SCAN+rVV10, 0.33 (29%) in optB88-vdW and 0.29 (25%) in RPBE. In rev-vdW-DF2, all of them were too strong. RPBE's error is mostly that of NH₃ and two alkanes, which it binds too weakly or not at all. In rev-vdW-DF2, 7 differences between them of over 0.2 eV (0.61 on average) were 25% off, and 100% had the right sign. So rev-vdW-DF2 missed our pass mark (0.2 eV and 25%, with differences under 50% off and 85% right in sign). Trends between faces are barely tested. No measured case had a halogen, a precursor or a large ligand, or was on Mo or a compound.", "Against the 7 densest layers seen in vacuum on Ru and Rh, the mean absolute error was 0.10 of a layer (17% of the mean size) in rev-vdW-DF2, 0.14 (23%) in r²SCAN+rVV10, 0.10 (17%) in optB88-vdW and 0.08 (14%) in RPBE. Ours end where one more molecule binds by under 30 kT, partly at assumed temperatures, and Cl's and Br's were 56% and 31% too dense in rev-vdW-DF2, though slow sticking may limit the measured ones. Against 2 measured falls of binding with coverage on Ru, the mean absolute error was 0.18 eV (41% of the mean size) in rev-vdW-DF2, 0.15 (34%) in r²SCAN+rVV10, 0.18 (40%) in optB88-vdW and 0.07 (16%) in RPBE. So rev-vdW-DF2 met our pass mark (20% in the layers, and 0.2 eV and 50% in the falls). No measured case was of a large ligand, or on Mo or a compound.", "For 42 random fragments and faces, a search twice as long from another seed differed by 0.010 eV a copy on average over 216 counts (4% of their mean change with coverage), and 0.24 at worst, where no atom of the slab had moved by over 0.8 Å. Where one had, it was 0.037 eV a copy on average over 69 counts (11% of their mean change with coverage), and 0.23 at worst.", "In 54 random cases with no spin in the narrower cells, VASP's r²SCAN+rVV10 gave the changes in a copy's mean energy with coverage within 0.011 eV of this program's on average (2.4% of their mean size), and 0.05 eV at worst."], "search": "At each count the learned potential PET-MAD began 64 to 96 relaxations, of ordered and random arrangements and of changes to the lowest. Another learned potential also ranked the lowest, with short anneals. DFT relaxed up to 4 of each count, and a lower one may exist.", "reaction": "tmeda(g) → tmeda*", "how_to_read": "A further copy's energy is the mean for those added since the row before. Structures have z from the clean slab's highest atom, and leave out H. Distances between copies leave out H.", "clean_face_in_rev-vdW-DF2": {"sides_Å": [[12.39, 0.0], [-6.2, 10.73]], "repeats_of_its_smallest_cell": 25, "work_function_eV": 5.22, "highest_atoms_Å": "Co 0.00 1.43 -1.94; Co -1.24 3.58 -1.94; Co -2.48 5.72 -1.94; Co -3.72 7.87 -1.94; Co -4.96 10.02 -1.94; Co 2.48 1.43 -1.94; Co 1.24 3.58 -1.94; Co 0.00 5.72 -1.94; Co -1.24 7.87 -1.94; Co -2.48 10.02 -1.94; Co 4.95 1.43 -1.94; Co 3.72 3.58 -1.94; Co 2.48 5.72 -1.94; Co 1.24 7.87 -1.94; Co 0.00 10.02 -1.94; Co 7.43 1.43 -1.94; Co 6.19 3.58 -1.94; Co 4.95 5.72 -1.94; Co 3.72 7.87 -1.94; Co 2.48 10.02 -1.94; Co 9.91 1.43 -1.94; Co 8.67 3.58 -1.94; Co 7.43 5.72 -1.94; Co 6.19 7.87 -1.94; Co 4.95 10.02 -1.94; Co 1.24 0.72 0.00; Co 0.00 2.86 0.00; Co -1.24 5.01 0.00; Co -2.48 7.16 0.00; Co -3.72 9.30 0.00; Co 3.71 0.72 0.00; Co 2.48 2.86 0.00; Co 1.24 5.01 0.00; Co 0.00 7.16 0.00; Co -1.24 9.30 0.00; Co 6.19 0.72 0.00; Co 4.95 2.86 0.00; Co 3.71 5.01 0.00; Co 2.48 7.16 0.00; Co 1.24 9.30 0.00; Co 8.67 0.72 0.00; Co 7.43 2.86 0.00; Co 6.19 5.01 0.00; Co 4.95 7.16 0.00; Co 3.71 9.30 0.00; Co 11.15 0.72 0.00; Co 9.91 2.86 0.00; Co 8.67 5.01 0.00; Co 7.43 7.16 0.00; Co 6.19 9.30 0.00"}, "layers": [{"copies": 1, "per_nm²": 0.8, "each_further_copy_eV": {"rev-vdW-DF2": -1.53, "r²SCAN+rVV10": -1.86, "optB88-vdW": -1.64, "RPBE": 0.47, "range": "2.33 eV, 169% of their mean size (0.33 eV without RPBE)", "signs": "differ, but only by RPBE's"}, "in_rev-vdW-DF2": {"copies_by_their_bonds": {"N to 1 Co (×2)": 1}, "bonds_to_the_slab_Å": {"N–Co": "2.26"}, "mean_bader_charge_e": 0.06, "work_function_eV": 3.76, "moment_of_the_cell_μB": {"clean": 165.6, "with_it": 165.23}, "largest_move_of_a_slab_atom_Å": 0.19, "structure_Å": "C 4.27 2.00 3.11; N 5.25 2.87 2.43; C 5.01 4.26 2.89; C 6.65 2.53 2.81; C 6.97 1.04 2.81; N 8.37 0.70 2.43; C 9.36 1.57 3.11; C 8.61 -0.69 2.89"}}, {"copies": 2, "per_nm²": 1.5, "each_further_copy_eV": {"rev-vdW-DF2": -1.11, "r²SCAN+rVV10": -1.31, "optB88-vdW": -1.32, "RPBE": 0.68, "range": "2.00 eV, 181% of their mean size (0.21 eV without RPBE)", "signs": "differ, but only by RPBE's"}, "mean_of_all_copies_eV": {"rev-vdW-DF2": -1.32, "r²SCAN+rVV10": -1.58, "optB88-vdW": -1.48, "RPBE": 0.57}, "in_rev-vdW-DF2": {"copies_by_their_bonds": {"no bond to the slab": 1, "N to 1 Co (×2)": 1}, "bonds_to_the_slab_Å": {"N–Co": "2.31"}, "to_the_nearest_other_copy_Å": "3.73", "mean_bader_charge_e": 0.01, "work_function_eV": 3.29, "moment_of_the_cell_μB": {"clean": 165.6, "with_it": 165.07}, "largest_move_of_a_slab_atom_Å": 0.2, "structure_Å": "C 1.26 12.38 2.93; N 2.43 11.56 2.55; C 3.64 12.24 3.05; C 2.25 10.24 3.21; C 3.44 9.30 3.12; N 3.26 8.09 3.91; C 2.12 7.29 3.50; C 4.48 7.30 3.92; C 1.44 -1.62 3.14; N 2.68 -1.17 2.47; C 3.78 -2.05 2.91; C 3.06 0.22 2.85; C 1.91 1.22 2.85; N 2.28 2.61 2.47; C 3.51 3.06 3.15; C 1.17 3.48 2.90"}}, {"copies": 3, "per_nm²": 2.3, "each_further_copy_eV": {"rev-vdW-DF2": -0.59, "r²SCAN+rVV10": -0.73, "optB88-vdW": -0.9, "RPBE": 0.76, "range": "1.66 eV, 223% of their mean size (0.31 eV without RPBE)", "signs": "differ, but only by RPBE's"}, "mean_of_all_copies_eV": {"rev-vdW-DF2": -1.08, "r²SCAN+rVV10": -1.3, "optB88-vdW": -1.29, "RPBE": 0.63}, "in_rev-vdW-DF2": {"copies_by_their_bonds": {"no bond to the slab": 2, "N to 1 Co": 1}, "bonds_to_the_slab_Å": {"N–Co": "2.32"}, "to_the_nearest_other_copy_Å": "3.35 to 3.42", "mean_bader_charge_e": -0.02, "work_function_eV": 3.23, "moment_of_the_cell_μB": {"clean": 165.6, "with_it": 165.12}, "largest_move_of_a_slab_atom_Å": 0.22, "structure_Å": "C -2.75 5.81 4.87; N -1.88 6.81 4.29; C -1.35 7.75 5.27; C -2.40 7.44 3.09; C -3.74 8.19 3.25; N -3.84 9.49 2.55; C -5.16 10.04 2.88; C -2.83 10.43 3.06; C 7.08 3.07 5.56; N 6.63 2.44 4.33; C 5.24 2.80 4.06; C 7.48 2.78 3.19; C 8.80 2.03 3.16; N 8.75 0.68 2.52; C 7.62 -0.12 3.04; C 10.00 0.00 2.89; C 3.30 6.51 5.59; N 3.65 6.24 4.20; C 4.96 6.80 3.90; C 2.66 6.76 3.26; C 1.30 6.08 3.26; N 1.20 4.78 2.53; C -0.10 4.19 2.89; C 2.25 3.85 2.96"}}, {"copies": 4, "per_nm²": 3.0, "each_further_copy_eV": {"rev-vdW-DF2": -0.47, "r²SCAN+rVV10": -0.52, "optB88-vdW": -0.73, "RPBE": 0.52, "range": "1.25 eV, 223% of their mean size (0.26 eV without RPBE)", "signs": "differ, but only by RPBE's"}, "mean_of_all_copies_eV": {"rev-vdW-DF2": -0.92, "r²SCAN+rVV10": -1.1, "optB88-vdW": -1.15, "RPBE": 0.6}, "in_rev-vdW-DF2": {"copies_by_their_bonds": {"no bond to the slab": 4}, "to_the_nearest_other_copy_Å": "3.59 to 3.70", "mean_bader_charge_e": -0.02, "work_function_eV": 2.82, "moment_of_the_cell_μB": {"clean": 165.6, "with_it": 165.14}, "largest_move_of_a_slab_atom_Å": 0.19, "structure_Å": "C -2.69 8.75 5.49; N -3.34 10.05 5.46; C -4.03 10.32 6.71; C -4.27 10.15 4.33; C -3.66 10.15 2.93; N -2.71 11.23 2.57; C -3.19 12.53 3.05; C -1.37 10.96 3.10; C -2.61 4.67 6.03; N -1.21 4.42 5.76; C -0.52 3.97 6.96; C -1.02 3.46 4.67; C -1.44 3.93 3.27; N -0.71 5.08 2.69; C -1.17 6.38 3.21; C 0.73 4.97 2.91; C 1.04 9.67 5.47; N 2.45 9.99 5.45; C 2.92 10.41 6.76; C 2.78 11.00 4.44; C 2.66 10.58 2.97; N 3.46 9.41 2.53; C 2.82 8.15 2.95; C 4.83 9.48 3.05; C 5.29 6.68 5.84; N 5.59 5.27 5.62; C 5.49 4.51 6.85; C 4.76 4.69 4.57; C 5.03 5.17 3.14; N 6.38 4.94 2.58; C 6.91 3.63 2.97; C 7.32 5.98 3.00"}}], "denser_layers": "With 5 copies PET-MAD's relaxations left no such layer: two copies came within bonding distance (37 starts); a copy rose out of contact with the slab (19 starts); a copy broke up (8 starts). DFT didn't try that count. So the last row is where the search ended, and a real layer may saturate before or after it.", "whether_the_methods_agree_on_further_copies": {"margin_eV": 0.05, "on_each_member's_sign": {"agree": 0, "disagree": 4}, "on_each_pair's_order": {"agree": 3, "disagree": 2, "too_close_to_tell": 1}}, "run_times": ["a search for a fragment's layers with the learned potential PET-MAD (220 atoms): 5,997 s on 16 vCPUs (Intel Xeon).", "anneals by molecular dynamics, and relaxations with a learned potential, and not DFT, 4 runs (124 to 196 atoms): 140 to 169 s each on one shared H100.", "relaxations with a learned potential, and not DFT, 4 runs (124 to 196 atoms): 2 to 8 s each on one shared H100.", "rev-vdW-DF2 relaxation of a slab in our DFT code, 17 runs (100 to 196 atoms): 225 to 2,257 s each on 16 vCPUs (AMD EPYC, Intel Xeon).", "rev-vdW-DF2 single point on a slab in our DFT code, with a search for lower electronic states, 6 runs (100 to 196 atoms): 280 to 1,232 s each on 16 vCPUs (AMD EPYC, Intel Xeon).", "r²SCAN+rVV10 single point on a slab in our DFT code, with a search for lower electronic states, 5 runs (100 to 196 atoms): 720 to 1,819 s each on 16 vCPUs (AMD EPYC, Intel Xeon).", "optB88-vdW single point on a slab in our DFT code, with a search for lower electronic states, 5 runs (100 to 196 atoms): 383 to 1,334 s each on 16 vCPUs (AMD EPYC, Intel Xeon).", "RPBE single point on a slab in our DFT code, with a search for lower electronic states, 5 runs (100 to 196 atoms): 252 to 970 s each on 16 vCPUs (AMD EPYC, Intel Xeon)."]}